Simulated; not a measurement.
{"formula": "Mo4SiB", "space_group": "P4/mcc", "property": "optical response and colour of a metal", "method": {"name": "r²SCAN", "program": "dft", "known_error": "In our tests on 21 metals, its reflectance near 633 nm missed the measured one by 4 percentage points in the median, but by 19 to 28 in copper, TiN and AuAl₂, and in an earlier test by 38 in VN."}, "notes": ["The spectrum is that of independent particles, without local fields or spin–orbit coupling. The free electrons' damping isn't calculated, but taken as 0.1 eV. The transitions between bands are smeared by 0.1 eV, and their lifetimes, which would smooth peaks and dips, are left out.", "A reflectance is a flat surface's at normal incidence, and the colour is that of its mirror reflection in daylight. They and ε are means over polarisations. The film is free-standing and has that mean ε, and the sunlight is AM1.5G. The sphere is far smaller than the wavelength, and a value for a range is a mean over photon energy.", "The lowest plasmon is taken as the first energy at which ε₁ rises through zero with an ε₂ under 2, or under 5 if that zero is sharp. The strongest peak of energy loss can lie far higher. Over 8 eV ε₁ often grazes zero, so the plasmon can be many eV wide, and another zero could have counted. Its energy hasn't been tested against measurement."], "values": {"unscreened_plasma_energy_of_free_electrons_eV": 4.88, "least_unscreened_plasma_energy_over_polarisations_eV": 3.95, "polarisation_of_plasmon_and_onset": "along c", "lowest_plasmon_eV": 23.74, "interband_onset_eV": null, "reflectance_percent": {"450 nm": 54, "550 nm": 58, "633 nm": 59, "650 nm": 60}, "permittivity_at_633_nm": {"ε1": -0.04, "ε2": 28}, "interband_ε2": {"0.5 eV": 102, "0.75 eV": 52, "1 eV": 38, "1.25 eV": 28, "1.5 eV": 30, "2 eV": 28, "3 eV": 20, "5 eV": 13}, "plasmonic_quality_−ε1/ε2_at_633_nm": 0.0, "colour_CIELAB": {"L*": 80, "a*": 1, "b*": 3, "C*": 3}, "sunlight_absorbed_by_an_opaque_piece_percent": 37, "daylight_through_a_10_nm_film_percent": 17, "width_of_hyperbolic_range_eV": 0.0, "absorption_of_a_small_sphere_in_water_um2_per_um3": {"400 to 700 nm": 11, "700 to 1350 nm": 4.3}, "mean_interband_ε2_from_800_to_2500_nm": 44}, "structure": {"cell": {"a": 5.727, "c": 4.85}, "sites": [["Mo", "8m", 0.1781, 0.3479, 0], ["Si", "2a", 0, 0, 0.25], ["B", "2c", 0.5, 0.5, 0.25]], "relaxed_in": "r²SCAN", "starting_structure": "a calculated one from the Alexandria database"}, "ground_state": {"method": "r²SCAN", "program": "dft", "energy_above_hull_meV_per_atom": 92, "magnetic_order": "none"}, "notes_on_the_results": {"notes": ["The free electrons' plasma energy is 4.88 eV (3.9 across c and 6.3 along c). The plasmon is given for light polarised along c, where the crystal conducts best. That polarisation's ε₁ first rises through zero at 2.10 eV, but with an ε₂ of 16 that is too damped to count as a plasmon. The lowest zero that is sharp, or has little loss, is the plasmon at 23.74 eV.", "For light polarised along c, the ε₂ of the transitions between bands is already over 1 at 0.3 eV, the lowest energy that is looked at, so no onset is given. A clear window, in which it stays under 1 just above the plasmon, is looked for only where the plasmon lies under 5 eV.", "At 633 nm, by axis, ε is 1.6 + 34i across c and −3.3 + 17i along c. Depending on the polarisation, it reflects 61% across c and 55% along c, a contrast of 6 points.", "The absorption of a small sphere of it in water has no strong, clear peak between 0.5 and 5 eV, but rises to 41 μm² per μm³ by 5 eV. The sphere's plasmon needs ε₁ near −3.5 and a small ε₂.", "From 2.11 eV to 3.96 eV, ε₁ is negative for one polarisation and positive for another, and that is the widest of several such stretches. But to count as hyperbolic it has to be larger in size than ε₂ in both, and no such range is 0.05 eV wide. Within that stretch it comes nearest at 2.36 eV, where ε is −4.5 + 24i across c and 2.9 + 15i along c."]}, "run_times": {"this_property": ["r²SCAN single point with independent-particle optics (12 atoms, 360 k-points, 180-point k-mesh for the optics, 157 bands, k·p interpolation between the k-points): 70 s on 4 vCPUs (Intel Xeon)."]}}